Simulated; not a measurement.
{"formula": "HfNb2B6", "space_group": "P6/mmm", "property": "relaxed structure and formation energy", "method": {"name": "r²SCAN", "program": "dft", "known_error": "On alloys and other crystals with few anions or none in our tests, it missed measured formation enthalpies by 0.05 eV per atom and volumes by 1.5% on average. Its competing phases and elements may have used one too. Put on one zero, their energies agreed within 0.13 meV per atom in nine of ten, but about one magnetic run in fifty ended in another state."}, "notes": ["A learned potential took the relaxation's first steps, and DFT finished it. No distortion of lower symmetry was looked for, except any that an order of spins or orbitals brings, so the crystal may be unstable against one.", "The values with spin–orbit coupling rest on a further run, with no atom moved. All the others leave it out.", "The hull is built from a list of measured and predicted phases of these elements, in the same method. Most of those were relaxed by a learned potential and then loosely by DFT, which in a few left the potential's cell as it was.", "In our tests the cohesive energies of 22 transition metals missed by 0.4 eV per atom on average, and a compound carries its elements' errors in proportion.", "The states at the Fermi level are averaged over about 0.1 eV.", "The formation energy is relative to hcp Hf, bcc Nb and α-rhombohedral B.", "Our list of phases has no other structure of this formula, so none was compared."], "structure": {"cell": {"a": 5.393, "c": 3.371}, "sites": [["Hf", "1a", 0, 0, 0], ["Nb", "2c", "1/3", "2/3", 0], ["B", "6k", 0.3345, 0, 0.5]], "relaxed_in": "r²SCAN", "before_relaxation": {"source": "a calculated one from the Alexandria database", "space_group": "P6/mmm", "cell": {"a": 5.414, "c": 3.389}, "sites": [["Hf", "1a", 0, 0, 0], ["Nb", "2c", "1/3", "2/3", 0], ["B", "6k", 0.3343, 0, 0.5]]}}, "values": {"formation_energy_eV_per_atom": -0.858, "energy_above_hull_meV_per_atom": 5, "cohesive_energy_eV_per_atom": 7.12, "band_gap_eV": 0.0, "states_at_fermi_level_per_eV_per_atom": 0.25, "unenhanced_sommerfeld_coefficient_mJ_per_K2_per_mol_of_atoms": 0.58, "density_g_per_cm3": 8.39, "volume_Å3_per_atom": 9.43, "magnetic_order": "none", "formation_energy_with_spin_orbit_eV_per_atom": -0.857, "band_gap_with_spin_orbit_eV": 0.0, "states_at_fermi_level_with_spin_orbit_per_eV_per_atom": 0.25, "dimensions_of_bonding": 3, "is_polar": false, "nearest_neighbours_Å": {"B–B": 1.79, "Nb–B": 2.46, "Hf–B": 2.47}, "neighbours": {"Hf": "12 B at 2.47 Å, 6 Nb at 3.11 Å and 2 Hf at 3.37 Å", "Nb": "12 B at 2.46 Å, 5 Nb (3 at 3.11 and 2 at 3.37 Å) and 3 Hf at 3.11 Å", "B": "3 B (1 at 1.79 and 2 at 1.80 Å), 4 Nb at 2.46 Å and 2 Hf at 2.47 Å"}, "lowest_mixture_of_other_formulas": [{"formula": "HfNbB4", "space_group": "Immm", "share_of_atoms": 0.667, "formation_energy_eV_per_atom": -0.915, "structure_is_from": "the Materials Project"}, {"formula": "Nb5B12", "space_group": "R-3m", "share_of_atoms": 0.21, "formation_energy_eV_per_atom": -0.719, "structure_is_from": "our own calculations"}, {"formula": "Nb2B3", "space_group": "Cmcm", "share_of_atoms": 0.123, "formation_energy_eV_per_atom": -0.819, "structure_is_from": "the Materials Project"}], "energy_above_that_mixture_meV_per_atom": 5}, "notes_on_the_results": {"notes": ["The relaxed crystal is itself among the listed phases, one from Alexandria.", "No lower state came from starting with parallel spins."]}, "run_times": {"relaxation_and_ground_state": ["The learned potential PET-MAD, first guess at the structure, which DFT may not use (9 atoms): 13 s on 4 vCPUs (AMD EPYC).", "r²SCAN single point, 5 runs (9 atoms): from 6 s (539 k-points, light settings) to 11 s (539 k-points, spin-polarised, light settings) on 4 vCPUs (AMD EPYC), summing to 43 s.", "r²SCAN relaxation (9 atoms, 539 k-points, 8 steps): 15 s on 4 vCPUs (AMD EPYC).", "r²SCAN relaxation (9 atoms, 1,215 k-points, 4 steps): 7 s on 16 vCPUs (AMD EPYC).", "r²SCAN single point with band energies (9 atoms, 768 k-points, bands at 204 k-points): 13 s on 4 vCPUs (AMD EPYC).", "r²SCAN single point with density of states (9 atoms, 243 k-points, 1,944-point k-mesh for the density of states): 8 s on 4 vCPUs (AMD EPYC).", "r²SCAN+SOC single point with density of states (9 atoms, 243 k-points, 1,944-point k-mesh for the density of states): 11 s on 16 vCPUs (AMD EPYC).", "Together these used 11 vCPU-minutes."]}}